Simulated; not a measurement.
{"formula": "RbAgFeBr5", "space_group": "C2/c", "property": "relaxed structure and formation energy", "method": {"name": "r²SCAN+U+rVV10 (U = 2.5 eV on Fe)", "program": "dft", "known_error": "On oxides and halides with a U in our tests, it missed measured formation enthalpies by 0.03 eV per atom and volumes by 2% on average. Its competing phases and elements may have used any of our builds. Put on one zero, their energies agreed within 0.13 meV per atom in nine of ten, but about one magnetic run in fifty ended in another state."}, "notes": ["A learned potential took the relaxation's first steps, and DFT finished it. No distortion of lower symmetry was looked for, except any that an order of spins or orbitals brings, so the crystal may be unstable against one.", "The hull is built from a list of measured and predicted phases of these elements, in the same method. Most of those were relaxed by a learned potential and then loosely by DFT, which in a few left the potential's cell as it was.", "The energies of the metals with a U, and of O₂, F₂ and Cl₂, each have a shift that is fitted to measured formation enthalpies.", "A label such as Br1 counts that element's sites, in the structure's order.", "The formation energy is relative to bcc Rb, fcc Ag, Fe's fitted energy and solid Br₂.", "Our list of phases has no other structure of this formula, so none was compared.", "Its gap is called direct or indirect in the zone of the magnetic cell, which is twice as large as the crystal's primitive cell and folds its bands.", "In our tests on five chlorides and bromides, the gap in r²SCAN with a U was up to 1.5 eV too narrow.", "r²SCAN+U+rVV10 can choose the wrong magnetic order, or give one to a crystal that really has none."], "values": {"formation_energy_eV_per_atom": -0.934, "energy_above_hull_meV_per_atom": 39, "band_gap_eV": 0.95, "gap_is_direct": true, "least_direct_gap_eV": 0.95, "density_g_per_cm3": 4.11, "volume_Å3_per_atom": 32.77, "magnetic_order": "antiferromagnetic", "kind_of_order_is_decided_in_this_method": true, "net_moment_μB_per_formula_unit": 0.0, "dimensions_of_bonding": 3, "is_polar": false, "nearest_neighbours_Å": {"Fe–Br": 2.35, "Ag–Br": 2.54, "Rb–Br": 3.37}, "neighbours": {"Rb": "9 Br at 3.37 to 3.83 Å", "Ag": "6 Br (2 at 2.54, 2 at 3.10 and 2 at 3.13 Å, the nearest two 180° apart) [AgBr₆ octahedron, uneven bonds, angles 80 to 100°]", "Fe": "4 Br (2 at 2.35 and 2 at 2.37 Å) [FeBr₄ tetrahedron]", "Br1": "2 Ag at 2.54 Å (129° apart) and 1 Rb at 3.37 Å", "Br2": "1 Fe at 2.35 Å, 1 Ag at 3.10 Å and 2 Rb at 3.43 and 3.63 Å", "Br3": "1 Fe at 2.37 Å, 1 Ag at 3.13 Å and 2 Rb at 3.50 and 3.83 Å"}, "lowest_mixture_of_other_formulas": [{"formula": "Rb3Fe2Br9", "space_group": "P6_3/mmc", "share_of_atoms": 0.583, "formation_energy_eV_per_atom": -1.287, "structure_is_by_analogy": true}, {"formula": "Ag5Br6", "space_group": "C2/m", "share_of_atoms": 0.275, "formation_energy_eV_per_atom": -0.418, "structure_is_from": "Alexandria"}, {"formula": "FeBr2", "space_group": "P-3m1", "share_of_atoms": 0.075, "formation_energy_eV_per_atom": -0.838, "structure_is_from": "the Materials Project"}, {"formula": "FeBr3", "space_group": "R-3", "share_of_atoms": 0.067, "formation_energy_eV_per_atom": -0.658, "structure_is_from": "the Materials Project"}], "energy_above_that_mixture_meV_per_atom": 39}, "structure": {"cell": {"a": 9.516, "b": 12.869, "c": 9.19, "beta": 111.29}, "sites": [["Rb", "4e", 0, 0.3466, 0.25], ["Ag", "4a", 0, 0, 0], ["Fe", "4e", 0, 0.6761, 0.25], ["Br", "4e", 0, 0.0849, 0.25], ["Br", "8f", 0.1249, 0.2176, 0.627], ["Br", "8f", 0.1708, 0.4278, 0.9487]], "relaxed_in": "r²SCAN+U+rVV10 (U = 2.5 eV on Fe)", "before_relaxation": {"source": "a calculated one from the Alexandria database", "space_group": "C2/c", "cell": {"a": 9.97, "b": 13.261, "c": 9.293, "beta": 109.15}, "sites": [["Rb", "4e", 0, 0.3435, 0.25], ["Ag", "4a", 0, 0, 0], ["Fe", "4e", 0, 0.6769, 0.25], ["Br", "4e", 0, 0.0819, 0.25], ["Br", "8f", 0.1222, 0.2184, 0.6285], ["Br", "8f", 0.16, 0.4255, 0.9373]]}}, "notes_on_the_results": {"notes": ["Through its 6 Br, Ag shares corners with 2 Ag (Ag–Br–Ag 129°) and 4 Fe. Through its 4 Br, Fe shares corners with 4 Ag. That count leaves out Rb.", "Occupations of the d shells' natural orbitals, out of 1 for each spin, with U = 2.5 eV on Fe: Fe, majority 1.00 × 5 and minority 0.30, 0.29, 0.24, 0.13, 0.11."]}, "run_times": {"relaxation_and_ground_state": ["The learned potential PET-OMat, first guess at the structure, which DFT may not use (16 atoms): 9 s on 4 vCPUs (AMD EPYC).", "r²SCAN+U+rVV10 single point, 18 runs (spin-polarised): from 7 s (16 atoms, 48 k-points, light settings) to 2.4 min (32 atoms, 48 k-points) on 16 vCPUs, summing to 9.7 min.", "r²SCAN+U+rVV10 single point (16 atoms, 36 k-points, light settings): 25 s on 4 vCPUs (Intel Xeon).", "r²SCAN+U+rVV10 relaxation, 2 runs (16 atoms, spin-polarised): 15 s (36 k-points, 2 steps) and 27 s (18 k-points, 8 steps) on 16 vCPUs (Intel Xeon).", "r²SCAN+U+rVV10 single point with band energies, 2 runs (32 atoms, 48 k-points, spin-polarised): 3.0 min (bands at 32 k-points) and 4.8 min (bands at 86 k-points) on 16 vCPUs (Intel Xeon).", "Together these used 4.9 vCPU-hours."]}}